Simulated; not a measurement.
{"formula": "CsKSnI4", "space_group": "I4mm", "property": "refractive index and optical absorption", "method": {"name": "r²SCAN+rVV10 by independent particles, moved to HSE06's gap, without excitons, local fields, phonons or spin–orbit coupling", "program": "dft", "known_error": "In our tests on 54 crystals with direct gaps over 1.2 eV, it missed the refractive index measured below the gap by 3% on average, while Abbe numbers were about a quarter too high, and absorption near the edge was often only half the measured."}, "notes": ["If p, d or f levels of I form a band edge, spin–orbit coupling mixes them, which can shrink the spread between polarisations.", "The onsets share the error of HSE06's gap. In our tests on 31 oxides and halides of Zn, Cd, Ga, In, Ge, Sn or Sb, HSE06's gap was nearly always narrower than the measured one, by 0.55 eV on average.", "If this is a halide perovskite, its gap with the coupling is far too narrow: in our tests by 0.5 eV with germanium, and in static cubic cells by 1.1 to 2.1 with tin and 1.5 with lead.", "Coordinates of k are in the reciprocal axes of the conventional cell.", "The remaining notes are on the crystal's structure and ground state.", "With spin–orbit coupling a gap in r²SCAN+rVV10 is usually too narrow, so it needn't be nearer the real one than the gap without."], "caution": "Some of these results are doubtful; see the notes after them.", "values": {"refractive_index_at_long_wavelengths": 2.37, "electronic_permittivity": 5.62, "refractive_index_at_589_nm": 2.44, "refractive_index_at_589_nm_by_polarisation": {"across c": 2.58, "along c": 2.22}, "birefringence_at_long_wavelengths": 0.451, "birefringence_at_589_nm": 0.362, "abbe_number": null, "onset_of_direct_absorption_at_1_per_μm_eV": 1.22, "onset_above_band_gap_eV": 0.0, "onset_of_direct_absorption_at_10_per_μm_eV": 1.78, "direct_absorption_at_589_nm_per_μm": 13, "efficiency_of_an_ideal_solar_cell_0.5_μm_thick_by_direct_absorption_percent": 33.1}, "structure": {"cell": {"a": 6.089, "c": 18.473}, "sites": [["Cs", "2a", 0, 0, 0], ["K", "2a", 0, 0, 0.272], ["Sn", "2a", 0, 0, 0.6356], ["I", "2a", 0, 0, 0.4614], ["I", "2a", 0, 0, 0.8019], ["I", "4b", 0, 0.5, 0.1417]], "relaxed_in": "r²SCAN+rVV10", "starting_structure": "a calculated one from the Alexandria database"}, "ground_state": {"method": "r²SCAN+rVV10", "program": "dft", "energy_above_hull_meV_per_atom": 75, "magnetic_order": "none"}, "notes_on_the_results": {"notes": ["Every transition is moved up by 0.24 eV, which makes the least direct gap 1.22 eV, as in HSE06. That is also its band gap.", "The transition across r²SCAN+rVV10's least direct gap, at the zone-boundary point k = (0.5, 0.5, 0), is allowed: its Kane energy 2|p|²/m is 4.19 eV, as a mean over polarisations (6.3 across c and 0.00 along c). Another strong transition lies only 0.07 eV higher, and isn't counted.", "Some polarisation reaches 1 per μm at 1.22 eV, and at 2.65 eV all of them do, a spread of 1.43 eV. By axis, it is first reached at 1.22 eV across c and 2.65 eV along c.", "Up to 8 eV, the mean ε₂, smoothed by 0.1 eV, has 5 peaks, of which the lowest in energy and the most prominent are 5.1 at 2.5 eV, 4.0 at 4.0 eV, 4.0 at 4.5 eV and 4.8 at 6.6 eV.", "Light of 589 nm lies above the direct gap, so the index there is the real part of a complex one, which we haven't tested and which can change fast with the wavelength. The mean index doesn't rise from 656 nm to 486, where it is 2.42 and 1.90, so it has no Abbe number.", "Sunlight (AM1.5G) offers 39.1 mA/cm² above the band gap of 1.22 eV, of which a film 500 nm thick on a mirror, with no reflection at its front, absorbs 39.0. With only the radiative loss of a perfect absorber with that gap, a film's efficiency would be 33.1%.", "Spin–orbit coupling, which is left out, narrows the least direct gap by 0.23 eV, and may move the onsets by as much.", "The remaining notes are on the crystal's structure and ground state.", "At its size, the gap in r²SCAN+rVV10 is typically 20 to 40% too narrow, by our tests, and can be under half the real one."]}, "run_times": {"this_property": ["HSE06 single point with band energies (7 atoms, 75 k-points, bands at 3 k-points): 45 s on 16 vCPUs (Intel Xeon).", "r²SCAN+rVV10 single point with independent-particle optics (7 atoms, 75 k-points, 106 bands, k·p interpolation between the k-points): 1.7 min on 4 vCPUs (Intel Xeon).", "r²SCAN+rVV10 single point with independent-particle optics (7 atoms, 75 k-points, 1 k-point for the optics, 15 empty bands): 74 s on 4 vCPUs (Intel Xeon).", "Together these used 24 vCPU-minutes."]}}